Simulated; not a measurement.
{"material": "amorphous Ge₃₇Se₆₃", "family": "selector and phase-change alloys", "design": {"base": "Ge", "second": "Se", "second_percent": 63, "third": null, "third_percent": 0, "fourth": null, "fourth_percent": 0}, "nominal_atomic_percent": {"Ge": 37.0, "Se": 63.0}, "method": "One cell of this glass, which learned potentials quenched from the melt and DFT then relaxed. One cell's values scatter about the glass's. The melts were cooled under a load, which was chosen to bring six trial glasses near their measured densities. So fast a quench leaves more disorder than a real glass has, and the composition may really crystallise or unmix. VASP then calculated the cells in r²SCAN+rVV10 at one k-point, without spin. A cell counts as relaxed if no force is over 0.15 eV/Å. A learned potential proposes how the ions follow a strain or a field, and directions in which it slides are pinned. That can leave one cell's modulus a fifth too high. The moduli are Voigt's averages, an upper bound. Neighbours are counted within 0.4 Å of the sum of their covalent radii but not across four-membered rings, and their means are over the atoms. The mean bond length averages each kind of bond's median. The formation energy is from the elements' crystals and molecules, whose runs had their own cutoff and k-meshes, with no correction. The electrons' responses are plain r²SCAN's. The spectrum is of independent electrons on a finer mesh, with the empty bands raised by HSE06's shift. Tauc's line is fitted where α is 100,000 to 400,000 per cm. The index is at 1550 nm, from that spectrum alone. The index leaves out the defects' absorption, below the Tauc gap or under 0.25 eV in r²SCAN. A nearly gapless cell's index can be a fifth from the others'.", "check_against_measurements": {"summary": "Against measurements on chalcogenide films and glasses, this method's mean error, and its root-mean-square error in a change, were: density 3% low and 4% (32 cases, and 1 with no value); Young's modulus 14% low and 20% (32 cases); index 7% high and 11% (18 cases); dielectric constant κ 4% high and 24% (8 cases, and 2 with no value); Tauc gap 22% low and 29% (27 cases). Over amorphous materials of all sorts, they were 1% high and 2% for 50 bond lengths, and 1% high and 13% for 53 coordination numbers. Between like materials the Tauc gap did no better than predicting no change. There were too few cases to judge dielectric constant κ. No formation energy or thermal conductivity was compared.", "properties": {"density": {"bar": "met", "least_change_taken_as_resolved": "10%"}, "Young's modulus": {"bar": "missed, with an error in a change of 20%, against a bar of 13% and 44% for predicting no change", "least_change_taken_as_resolved": "22%"}, "refractive index": {"bar": "missed, with an error in a change of 11%, against a bar of 3.5% and 22% for predicting no change", "least_change_taken_as_resolved": "13%"}, "mean bond length": {"bar": "missed, with an error in a change of 2.7% among films, against a bar of 2% and 22% for predicting no change", "least_change_taken_as_resolved": "4%"}, "mean coordination number": {"bar": "missed, with an error in a change of 13% (15% among films), against a bar of 10% and 69% for predicting no change", "least_change_taken_as_resolved": "17%"}}, "failed": {"Tauc gap, between like materials": "an error in a change of 29%, against a bar of 9% and 24% for predicting no change"}}, "atoms_in_the_cell": {"Ge": 37, "Se": 63}, "density_g_per_cm3": 4.168, "youngs_modulus_gpa": 16.337, "mean_coordination": 2.7, "mean_bond_length_angstrom": 2.391, "formation_energy_ev_per_atom": -0.197, "static_dielectric_constant": 10.122, "refractive_index": 2.552, "tauc_gap_ev": 1.424, "bulk_modulus_gpa": 13.468, "shear_modulus_gpa": 6.294, "electronic_dielectric_constant": 6.28, "hse06_gap_between_levels_at_gamma_ev": 1.699, "failures": [], "structure_from_the_learned_potential": {"cubic_cell_side_angstrom": 14.366, "positions_angstrom": {"Ge": [[4.42, 10.088, 2.451], [0.131, 5.631, 0.853], [4.373, 5.563, 7.226], [1.755, 5.996, 8.659], [13.306, 2.627, 2.484], [8.084, 4.725, 3.713], [0.689, 11.801, 5.302], [4.155, 12.947, 10.085], [8.131, 13.049, 7.066], [10.424, 9.553, 13.199], [10.164, 7.612, 10.238], [0.628, 14.118, 7.939], [7.3, 1.213, 4.972], [6.695, 10.309, 12.405], [7.6, 5.87, 7.371], [1.121, 4.724, 11.888], [10.098, 0.859, 11.217], [1.15, 1.254, 4.927], [9.538, 2.712, 1.91], [11.293, 5.961, 8.1], [6.05, 3.136, 1.135], [6.82, 1.448, 9.43], [4.03, 14.313, 6.867], [7.685, 9.348, 2.456], [3.63, 4.91, 13.511], [13.97, 7.813, 6.606], [8.922, 4.315, 10.412], [2.502, 2.733, 1.915], [9.143, 11.631, 10.346], [13.507, 0.18, 9.901], [1.222, 12.325, 12.148], [13.14, 9.44, 4.174], [12.993, 13.775, 12.828], [5.535, 8.76, 5.023], [6.169, 12.149, 4.6], [3.801, 10.384, 13.391], [12.152, 8.396, 1.022]], "Se": [[2.526, 14.12, 11.527], [5.842, 3.986, 3.341], [9.896, 7.892, 7.907], [8.33, 6.495, 11.239], [10.233, 3.121, 11.989], [2.168, 5.332, 6.417], [13.368, 13.251, 6.56], [2.565, 5.152, 1.351], [6.29, 11.331, 1.818], [8.533, 10.801, 13.82], [13.574, 11.512, 3.262], [13.167, 1.527, 4.552], [5.956, 4.026, 6.553], [11.334, 8.212, 3.206], [0.67, 7.993, 4.507], [12.052, 6.195, 10.318], [5.254, 7.822, 7.152], [12.9, 5.642, 6.439], [13.462, 12.26, 10.905], [13.4, 4.967, 2.82], [7.205, 10.064, 10.165], [10.661, 7.299, 13.878], [8.494, 6.523, 5.097], [2.116, 10.189, 11.719], [9.341, 2.684, 4.384], [7.581, 10.005, 4.971], [9.236, 5.039, 1.652], [9.746, 4.11, 8.12], [12.007, 10.621, 0.183], [2.468, 6.663, 12.391], [11.004, 9.742, 10.888], [6.677, 3.651, 10.239], [1.544, 1.81, 7.232], [0.821, 8.165, 8.621], [2.512, 12.599, 8.032], [5.884, 12.32, 7.257], [11.25, 0.423, 9.17], [7.807, 1.538, 0.827], [8.649, 13.44, 4.742], [0.607, 1.692, 1.065], [4.281, 1.571, 0.878], [4.512, 1.04, 9.238], [0.356, 4.356, 9.689], [0.121, 7.981, 0.75], [13.71, 1.471, 11.904], [5.962, 4.942, 13.881], [2.703, 3.047, 12.449], [2.577, 10.462, 1.062], [5.27, 12.185, 12.9], [7.826, 0.012, 11.028], [2.595, 3.019, 4.214], [13.565, 4.65, 13.291], [11.528, 1.802, 1.099], [12.522, 9.656, 6.455], [9.673, 11.538, 7.882], [0.257, 12.816, 14.282], [8.239, 1.109, 7.462], [10.638, 13.745, 13.047], [5.404, 7.848, 2.752], [3.948, 5.821, 9.546], [2.132, 13.637, 4.231], [3.818, 10.435, 4.724], [5.298, 8.558, 13.272]]}}, "structure_relaxed_by_dft": {"cubic_cell_side_angstrom": 14.507, "positions_angstrom": {"Ge": [[4.082, 9.813, 2.055], [0.274, 5.607, 0.841], [4.537, 5.704, 7.311], [1.892, 6.012, 8.747], [13.749, 2.293, 2.037], [8.113, 4.859, 3.993], [0.765, 11.82, 5.382], [3.956, 13.051, 10.298], [7.878, 13.165, 7.087], [10.447, 9.573, 13.425], [10.327, 7.594, 10.452], [0.44, 14.312, 7.923], [7.213, 1.309, 5.026], [6.609, 10.501, 12.602], [7.731, 5.987, 7.625], [1.38, 4.769, 11.994], [10.154, 0.786, 11.118], [1.204, 1.116, 4.834], [9.939, 3.106, 2.089], [11.446, 5.929, 8.29], [6.349, 3.43, 1.297], [6.765, 1.416, 9.559], [4.068, 14.339, 6.998], [7.744, 9.366, 2.629], [3.852, 5.127, 13.703], [14.122, 7.752, 6.725], [8.988, 4.261, 10.564], [2.762, 2.799, 1.866], [8.987, 11.69, 10.462], [13.475, 14.501, 9.903], [0.877, 12.632, 12.116], [13.406, 9.333, 4.194], [12.906, 0.221, 13.424], [5.542, 8.786, 4.957], [5.806, 12.063, 4.322], [3.676, 11.124, 13.631], [12.342, 8.371, 1.042]], "Se": [[2.362, 14.376, 11.671], [5.901, 4.042, 3.55], [10.157, 7.939, 8.109], [8.475, 6.46, 11.415], [10.321, 2.998, 12.036], [2.336, 5.303, 6.522], [13.482, 13.326, 6.39], [2.69, 5.261, 1.402], [6.194, 11.22, 1.903], [8.499, 10.734, 14.075], [13.935, 11.364, 3.231], [13.447, 1.12, 4.064], [6.122, 4.122, 6.742], [11.603, 8.081, 3.246], [0.737, 7.827, 4.647], [12.223, 6.175, 10.515], [5.338, 7.957, 7.166], [13.038, 5.585, 6.615], [13.614, 12.224, 10.587], [13.604, 4.628, 2.618], [7.101, 10.044, 10.376], [10.855, 7.287, 14.016], [8.738, 6.563, 5.457], [2.102, 10.621, 11.921], [9.255, 2.816, 4.655], [7.446, 10.221, 5.116], [9.062, 5.449, 1.928], [9.789, 4.151, 8.269], [12.075, 10.606, 0.27], [2.598, 6.785, 12.529], [10.955, 9.792, 11.085], [6.719, 3.615, 10.436], [1.256, 1.871, 7.11], [0.867, 8.15, 8.704], [2.353, 12.827, 8.145], [5.68, 12.393, 7.48], [11.283, 0.429, 9.047], [8.128, 1.986, 0.852], [8.515, 13.63, 4.842], [1.122, 1.566, 0.79], [4.643, 1.813, 0.875], [4.469, 1.013, 9.462], [0.532, 4.368, 9.822], [0.197, 7.971, 0.786], [13.802, 1.56, 11.675], [6.115, 5.355, 14.276], [3.083, 3.211, 12.583], [2.691, 11.766, 1.104], [5.452, 12.591, 12.935], [7.88, 14.455, 11.062], [2.628, 2.933, 4.189], [13.968, 4.578, 13.388], [11.955, 1.604, 0.633], [12.682, 9.593, 6.469], [9.46, 11.711, 8.006], [14.403, 13.095, 14.255], [8.093, 1.067, 7.577], [10.801, 13.765, 12.8], [5.947, 7.542, 3.039], [4.078, 5.928, 9.649], [2.298, 13.619, 4.353], [3.759, 10.338, 4.609], [4.979, 9.071, 13.62]]}}, "run_times": ["melt and quench on a learned NEP in LAMMPS, and an anneal on PET-MAD-S 1.6, 6 runs (100 atoms): 695 to 2,226 s each on 4 vCPUs (AMD EPYC, Intel Xeon).", "r²SCAN+rVV10 relaxation in VASP, 6 runs (100 atoms): 314 to 1,450 s each on 16 vCPUs (AMD EPYC, Intel Xeon).", "r²SCAN response to a field in VASP, 4 runs (100 atoms): 1,008 to 1,135 s each on 16 vCPUs (Intel Xeon).", "r²SCAN+rVV10 force constants in VASP, 4 runs (100 atoms): 441 to 494 s each on 16 vCPUs (AMD EPYC, Intel Xeon).", "r²SCAN+rVV10 elastic constants in VASP, 6 runs (100 atoms): 695 to 1,020 s each on 16 vCPUs (AMD EPYC, Intel Xeon).", "HSE06 levels in VASP, 4 runs (100 atoms): 159 to 249 s each on 16 vCPUs (AMD EPYC, Intel Xeon).", "r²SCAN optical spectrum in VASP, 4 runs (100 atoms): 367 to 663 s each on 16 vCPUs (AMD EPYC, Intel Xeon)."]}